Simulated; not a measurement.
{"series": "Core levels after a step on hydroxylated α-Al₂O₃(0001), with 15.3 bridging OH per nm²: Hf(NEtMe)₄ loses one NEtMe after another, the first as it arrives from the gas", "what_changes": "the number of ligands already lost", "about": "These values are gathered from the members' own records, and the series may have further members that aren't given here. A pair of members is compared in the methods that have both. The methods disagree on it if two put it in opposite orders, each by more than any stated margin, and it's otherwise too close to tell if one is within that margin. Signs are counted likewise. A percentage is null where the mean size is within the margin. Agreement between methods doesn't show that they're right.", "quantities": [{"quantity": "Hf 4f7/2 binding energy from the clean face's vacuum level, in eV", "methods_and_checks": ["Plane-wave PAW DFT in VASP 6.6.1, as the difference of total energies with and without a core hole, corrected on a surface for the hole's periodic images. Each functional takes the same structure, which r²SCAN+rVV10 in our DFT code relaxed, mostly from a learned potential's proposal. Each element's binding energies are tied to one measured line, so the functionals' agreement on their size shows little, and it's their changes between members that test them. The runs have a frozen core, and on our test molecules r²SCAN's 2p shifts of Al, Si, P and S were on average 6 to 7% larger than all-electron PySCF's, by up to 0.6 eV, and some metals' were off by as large a share or more. A small shift whose initial- and final-state parts nearly cancel can be off by a larger one. A member with unlike atoms of an element gives the sort that its note names. Unless the quantity names an element, that atom can be of another element from one member to the next, as the one that binds comes first. Outside metals each face has its own zero, its vacuum level, so a change of binding energy between faces includes that of their potentials, and spectra wouldn't show it as it stands. Members can differ in their site and coverage, and their own records have the known errors."], "members": [{"member": "0", "note": "4f7/2 of Hf in C9H24HfN3, bonded to 3 N, and to 3 O of the surface; its own record has a doubt; its sort is unchecked against measurements", "r²SCAN": 19.39, "HSE06": 19.37, "PBEsol": 19.05}, {"member": "1", "note": "4f7/2 of Hf in C6H16HfN2, bonded to 2 N, and to 3 O of the surface; its sort is unchecked against measurements", "r²SCAN": 19.74, "HSE06": 19.72, "PBEsol": 19.42}, {"member": "2", "note": "4f7/2 of Hf in C3H8HfN, bonded to N, and to 3 O of the surface; its sort is unchecked against measurements", "r²SCAN": 19.61, "HSE06": 19.59, "PBEsol": 19.32}], "agreement": {"margin": 0.1, "all methods": {"on_each_member's_sign": {"agree": 3, "disagree": 0}, "on_each_pair's_order": {"agree": 2, "disagree": 0, "too_close_to_tell": 1}}, "HSE06 against r²SCAN": {"on_each_member's_sign": {"agree": 3, "disagree": 0}, "on_each_pair's_order": {"agree": 3, "disagree": 0}, "mean_difference": -0.02, "mean_absolute_difference_as_percent_of_the_mean_size": 0.1, "mean_absolute_difference_in_changes_between_members_as_percent_of_their_mean_size": 0.0}, "PBEsol against r²SCAN": {"on_each_member's_sign": {"agree": 3, "disagree": 0}, "on_each_pair's_order": {"agree": 2, "disagree": 0, "too_close_to_tell": 1}, "mean_difference": -0.317, "mean_absolute_difference_as_percent_of_the_mean_size": 1.6, "mean_absolute_difference_in_changes_between_members_as_percent_of_their_mean_size": 14.3}}}, {"quantity": "N 1s binding energy from the clean face's vacuum level, in eV", "methods_and_checks": ["Plane-wave PAW DFT in VASP 6.6.1, as the difference of total energies with and without a core hole, corrected on a surface for the hole's periodic images. Each functional takes the same structure, which r²SCAN+rVV10 in our DFT code relaxed, mostly from a learned potential's proposal. Each element's binding energies are tied to one measured line, so the functionals' agreement on their size shows little, and it's their changes between members that test them. The runs have a frozen core, and on our test molecules r²SCAN's 2p shifts of Al, Si, P and S were on average 6 to 7% larger than all-electron PySCF's, by up to 0.6 eV, and some metals' were off by as large a share or more. A small shift whose initial- and final-state parts nearly cancel can be off by a larger one. A member with unlike atoms of an element gives the sort that its note names. Unless the quantity names an element, that atom can be of another element from one member to the next, as the one that binds comes first. Outside metals each face has its own zero, its vacuum level, so a change of binding energy between faces includes that of their potentials, and spectra wouldn't show it as it stands. Members can differ in their site and coverage, and their own records have the known errors."], "members": [{"member": "0", "note": "1s of N in C9H24HfN3, bonded to 2 C and Hf; its own record has a doubt; its sort is unchecked against measurements", "r²SCAN": 401.33, "HSE06": 401.34, "PBEsol": 401.51}, {"member": "1", "note": "1s of N in C6H16HfN2, bonded to 2 C and Hf; its sort is unchecked against measurements", "r²SCAN": 401.51, "HSE06": 401.55, "PBEsol": 401.69}, {"member": "2", "note": "1s of N in C3H8HfN, bonded to 2 C and Hf; its sort is unchecked against measurements", "r²SCAN": 401.64, "HSE06": 401.7, "PBEsol": 401.78}], "agreement": {"margin": 0.1, "all methods": {"on_each_member's_sign": {"agree": 3, "disagree": 0}, "on_each_pair's_order": {"agree": 2, "disagree": 0, "too_close_to_tell": 1}}, "HSE06 against r²SCAN": {"on_each_member's_sign": {"agree": 3, "disagree": 0}, "on_each_pair's_order": {"agree": 3, "disagree": 0}, "mean_difference": 0.0367, "mean_absolute_difference_as_percent_of_the_mean_size": 0.0, "mean_absolute_difference_in_changes_between_members_as_percent_of_their_mean_size": 16.1}, "PBEsol against r²SCAN": {"on_each_member's_sign": {"agree": 3, "disagree": 0}, "on_each_pair's_order": {"agree": 2, "disagree": 0, "too_close_to_tell": 1}, "mean_difference": 0.167, "mean_absolute_difference_as_percent_of_the_mean_size": 0.0, "mean_absolute_difference_in_changes_between_members_as_percent_of_their_mean_size": 12.9}}}, {"quantity": "C 1s binding energy from the clean face's vacuum level, in eV", "methods_and_checks": ["Plane-wave PAW DFT in VASP 6.6.1, as the difference of total energies with and without a core hole, corrected on a surface for the hole's periodic images. Each functional takes the same structure, which r²SCAN+rVV10 in our DFT code relaxed, mostly from a learned potential's proposal. Each element's binding energies are tied to one measured line, so the functionals' agreement on their size shows little, and it's their changes between members that test them. The runs have a frozen core, and on our test molecules r²SCAN's 2p shifts of Al, Si, P and S were on average 6 to 7% larger than all-electron PySCF's, by up to 0.6 eV, and some metals' were off by as large a share or more. A small shift whose initial- and final-state parts nearly cancel can be off by a larger one. A member with unlike atoms of an element gives the sort that its note names. Unless the quantity names an element, that atom can be of another element from one member to the next, as the one that binds comes first. Outside metals each face has its own zero, its vacuum level, so a change of binding energy between faces includes that of their potentials, and spectra wouldn't show it as it stands. Members can differ in their site and coverage, and their own records have the known errors."], "members": [{"member": "0", "note": "1s of C in C9H24HfN3, bonded to 3 H and N; its own record has a doubt; its sort is unchecked against measurements", "r²SCAN": 289.3, "HSE06": 289.31, "PBEsol": 289.28}, {"member": "1", "note": "1s of C in C6H16HfN2, bonded to 3 H and N; its sort is unchecked against measurements", "r²SCAN": 289.65, "HSE06": 289.68, "PBEsol": 289.62}, {"member": "2", "note": "1s of C in C3H8HfN, bonded to 3 H and N; its sort is unchecked against measurements", "r²SCAN": 289.8, "HSE06": 289.84, "PBEsol": 289.74}], "agreement": {"margin": 0.1, "all methods": {"on_each_member's_sign": {"agree": 3, "disagree": 0}, "on_each_pair's_order": {"agree": 3, "disagree": 0}}, "HSE06 against r²SCAN": {"on_each_member's_sign": {"agree": 3, "disagree": 0}, "on_each_pair's_order": {"agree": 3, "disagree": 0}, "mean_difference": 0.0267, "mean_absolute_difference_as_percent_of_the_mean_size": 0.0, "mean_absolute_difference_in_changes_between_members_as_percent_of_their_mean_size": 6.0}, "PBEsol against r²SCAN": {"on_each_member's_sign": {"agree": 3, "disagree": 0}, "on_each_pair's_order": {"agree": 3, "disagree": 0}, "mean_difference": -0.0367, "mean_absolute_difference_as_percent_of_the_mean_size": 0.0, "mean_absolute_difference_in_changes_between_members_as_percent_of_their_mean_size": 8.0}}}, {"quantity": "shift from the substrate's own line, of a surface atom that the species has changed, in eV", "methods_and_checks": ["Plane-wave PAW DFT in VASP 6.6.1, as the difference of total energies with and without a core hole, corrected on a surface for the hole's periodic images. Each functional takes the same structure, which r²SCAN+rVV10 in our DFT code relaxed, mostly from a learned potential's proposal. Each element's binding energies are tied to one measured line, so the functionals' agreement on their size shows little, and it's their changes between members that test them. The runs have a frozen core, and on our test molecules r²SCAN's 2p shifts of Al, Si, P and S were on average 6 to 7% larger than all-electron PySCF's, by up to 0.6 eV, and some metals' were off by as large a share or more. A small shift whose initial- and final-state parts nearly cancel can be off by a larger one. A member with unlike atoms of an element gives the sort that its note names. Unless the quantity names an element, that atom can be of another element from one member to the next, as the one that binds comes first. Outside metals each face has its own zero, its vacuum level, so a change of binding energy between faces includes that of their potentials, and spectra wouldn't show it as it stands. Members can differ in their site and coverage, and their own records have the known errors."], "members": [{"member": "0", "note": "1s of surface O bonded to 2 Al, and to Hf of the species; its own record has a doubt; its sort is unchecked against measurements", "r²SCAN": -0.78, "HSE06": -0.75, "PBEsol": -0.75}, {"member": "1", "note": "1s of surface O bonded to 2 Al, and to Hf of the species; its sort is unchecked against measurements", "r²SCAN": -0.14, "HSE06": -0.11, "PBEsol": -0.12}, {"member": "2", "note": "1s of surface O bonded to 2 Al, and to Hf of the species; its sort is unchecked against measurements", "r²SCAN": -0.03, "HSE06": 0.02, "PBEsol": -0.01}], "agreement": {"margin": 0.1, "all methods": {"on_each_member's_sign": {"agree": 2, "disagree": 0, "too_close_to_tell": 1}, "on_each_pair's_order": {"agree": 3, "disagree": 0}}, "HSE06 against r²SCAN": {"on_each_member's_sign": {"agree": 2, "disagree": 0, "too_close_to_tell": 1}, "on_each_pair's_order": {"agree": 3, "disagree": 0}, "mean_difference": 0.0367, "mean_absolute_difference_as_percent_of_the_mean_size": 11.6, "mean_absolute_difference_in_changes_between_members_as_percent_of_their_mean_size": 2.7}, "PBEsol against r²SCAN": {"on_each_member's_sign": {"agree": 2, "disagree": 0, "too_close_to_tell": 1}, "on_each_pair's_order": {"agree": 3, "disagree": 0}, "mean_difference": 0.0233, "mean_absolute_difference_as_percent_of_the_mean_size": 7.4, "mean_absolute_difference_in_changes_between_members_as_percent_of_their_mean_size": 1.3}}}]}